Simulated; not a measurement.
{"formula": "Th6As2P3S", "space_group": "C2/m", "property": "plasma frequency and Fermi velocity", "method": {"name": "r²SCAN+rVV10", "program": "The DFT code and BoltzTraP2 26.3.1", "known_error": "In our tests on 28 metals, its plasma frequencies missed the measured ones by 13% in the median and were mostly too high, most of all in the magnets Fe and FeSn, at 1.7 and 2.6 times the measured."}, "notes": ["BoltzTraP2 interpolated the bands from 3979 irreducible k-points. The sums over the Fermi surface are at 300 K, without spin–orbit coupling. The plasma frequency is Drude's, unscreened. All electrons are taken to have one mean free path λ, which isn't calculated. Correlations that make electrons heavier are left out."], "values": {"plasma_frequency_eV": 4.25, "rms_fermi_velocity_1e5_m_per_s": 5.72, "resistivity_times_mean_free_path_1e-16_ohm_m2": 16.7, "lowest_plasma_frequency_eV": 3.76, "highest_plasma_frequency_eV": 4.56, "resistivity_times_mean_free_path_along_best_axis_1e-16_ohm_m2": 14.9, "resistivity_times_mean_free_path_along_worst_axis_1e-16_ohm_m2": 20.1}, "structure": {"cell": {"a": 18.141, "b": 4.153, "c": 8.324, "beta": 103.61}, "sites": [["Th", "4i", 0.1644, 0, 0.0908], ["Th", "4i", 0.1681, 0, 0.5756], ["Th", "4i", 0.4965, 0, 0.7534], ["As", "4i", 0.3344, 0, 0.1677], ["P", "2a", 0, 0, 0], ["P", "4i", 0.3322, 0, 0.6656], ["S", "2c", 0, 0, 0.5]], "relaxed_in": "r²SCAN+rVV10", "starting_structure": "a calculated one from the Alexandria database"}, "ground_state": {"method": "r²SCAN+rVV10", "program": "dft", "energy_above_hull_meV_per_atom": 6, "magnetic_order": "none"}, "notes_on_the_results": {"notes": ["The plasma frequency is 4.56 eV along b, 4.38 at 24° from [101] and 3.76 at 18° from [10−1], with a root mean square of 4.25. On their own k-mesh, these sums have 0.54 states per eV and atom at the Fermi level.", "The resistivity times λ is 14.9 × 10⁻¹⁶ Ω m² along b, 16.0 at 23° from [101] and 20.1 at 18° from [10−1], with a harmonic mean of 16.7."]}, "run_times": {"this_property": ["r²SCAN+rVV10 single point with band energies, 11 runs (12 atoms, 160 k-points): from 18 s (bands at 85 k-points) to 92 s (bands at 1,326 k-points) on 16 vCPUs (Intel Xeon), summing to 9.7 min.", "BoltzTraP2, band interpolation and Boltzmann transport, 4 runs (12 atoms): from 4 s (7 bands, 85 irreducible k-points) to 11 s (7 bands, 1,453 irreducible k-points) on 4 vCPUs (AMD EPYC), summing to 27 s.", "BoltzTraP2, band interpolation and Boltzmann transport (12 atoms, 7 bands, 3,979 irreducible k-points): 39 s on 32 vCPUs (AMD EPYC).", "Together these used 3.0 vCPU-hours."]}}